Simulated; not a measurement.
{"formula": "SnCl2F2", "space_group": "P-1", "property": "Mössbauer parameters", "of": {"nucleus": "119Sn"}, "method": {"name": "r²SCAN+rVV10", "program": "dft", "known_error": "In our tests its isomer shifts missed 27 measured ones by 0.12 mm/s on average, and its splittings were typically a quarter off, and too large for tin(II)."}, "notes": ["The parameters are for atoms at rest. Velocities are for the γ ray of 23.87 keV. The splitting has the sign of eQVzz, for the excited level's tabulated quadrupole moment Q of −132 mb (Stone, IAEA, INDC(NDS)-0833, 2021).", "The isomer shift is against CaSnO₃ or SnO₂, from the density at the nucleus by a straight line that is fitted to the measured shifts of 27 sites. How well it ranks similar crystals hasn't been tested.", "Spin–orbit coupling is left out, which can move the gradients at and beside Sn. In our tests it moved some heavy elements' by next to nothing, and Bi's in Bi₂Se₃ by over half.", "Where the asymmetry is near 1, the signs and Vzz's axis say little.", "The remaining notes are on the crystal's structure and ground state.", "The gap of a halide in r²SCAN+rVV10 is typically 25 to 35% too narrow, by our tests."], "values": {"sites": {"Sn": {"isomer_shift_mm_per_s": 0.38, "quadrupole_splitting_mm_per_s": -1.17, "Vzz_1e21_V_per_m2": 12.3, "asymmetry": 0.96, "Vzz_axis": "at 16° to its shortest bond (to F)"}}}, "structure": {"cell": {"a": 5.14, "b": 5.654, "c": 8.382, "alpha": 105.49, "beta": 103.62, "gamma": 99.46}, "sites": [["Sn", "2i", 0.1819, 0.4262, 0.3573], ["Cl", "2i", 0.1317, 0.9439, 0.8158], ["Cl", "2i", 0.3227, 0.6077, 0.1682], ["F", "2i", 0.0837, 0.3566, 0.5748], ["F", "2i", 0.5166, 0.2837, 0.4356]], "relaxed_in": "r²SCAN+rVV10", "starting_structure": "a calculated one from the Alexandria database"}, "ground_state": {"method": "r²SCAN+rVV10", "program": "dft", "energy_above_hull_meV_per_atom": 37, "magnetic_order": "none"}, "notes_on_the_results": {"notes": ["By Löwdin's projections, Sn's valence shell holds 0.90 s and 1.43 p electrons, of which the p orbital along the axis of Vzz holds 0.42 electrons, and the two across it 0.51 each on average. These counts move charge from anions to cations, so they compare only between sites with like neighbours, and to about 0.03 electron. In our tests an imbalance of under 0.2 electron followed the gradient poorly. In a few test crystals an s electron was worth about +3.6 mm/s of shift, and a p electron −0.4.", "The remaining notes are on the crystal's structure and ground state.", "The crystal lies 37 meV per atom above another structure of this formula, one from our own calculations in space group C2/m."]}, "run_times": {"this_property": ["r²SCAN+rVV10 single point with electric field gradients (10 atoms, 216 k-points): 11 s on 16 vCPUs (Intel Xeon).", "r²SCAN+rVV10 single point (10 atoms, 216 k-points): 10 s on 16 vCPUs (Intel Xeon).", "Together these used 5.6 vCPU-minutes."]}}